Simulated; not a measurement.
{"material": "amorphous Ga₂Si₂O₇ on Ge", "family": "amorphous insulators on silicon, germanium and other cubic channels", "design": {"channel": "Ge", "host": "Ga", "guest": "Si", "share": 0.5, "nitrogen": 0}, "what": "one cell of amorphous Ga₂Si₂O₇", "formula": "Ga22O77Si22", "method": "Quenched from the melt with the learned potential PET-MAD, which also gave the vibrations, and relaxed with its cell in r²SCAN (our DFT code). The gap with vibrations is from one snapshot, so its difference from the gap at rest is noisy. A gap is at Γ. It passes over one filled level for every 20 anions, and up to as many empty ones that are spread over fewer than ten atoms. The optical permittivity is from r²SCAN in VASP.", "check_against_measurements": {"summary": "This method failed its check, against internal photoemission from one group on 12 channels and photoemission from seven groups on silicon. Between channels, a change in the insulator's conduction edge over the channel's valence edge was 0.68 eV off (root mean square), where 0.5 was allowed and predicting no change gives 0.70. A change of insulator was 0.69 eV off for electrons, against 0.64, and 0.87 for holes, against 0.92. Without silica, both were about twice as far off as predicting no change. Against internal photoemission, the conduction edges of insulators other than silica lay 0.5 eV too low on silicon, on average, and 0.5 eV too high on germanium. Barriers for holes were 0.7 eV too high on average, and Al₂O₃'s and HfO₂'s on silicon 0.9 to 2.3 eV too high. Nine of the alloy channels weren't compared, SiGe among them. The channel's gap, which the barrier for electrons subtracts, is unchecked, as are the density, the permittivity and the bonds.", "properties": {}}, "caveats": ["By our own rule, a cell is partly crystallised if its cations' strongest Bragg peak is over half a perfect crystal's. Glassy ones have 0.15 to 0.4 of it, and some lie between.", "The hybrid's gaps of these glasses can miss those of real films by about 2 eV either way. Silica's is 9.9 eV against a measured 8.9 (Afanas'ev and Stesmans, 2000)."], "quench_ps": 14.1, "partly_crystallised": false, "density_g_cm3": 3.241, "optical_permittivity_zz": 2.513, "gap_ev": {"r2scan": 3.792, "hse06": 4.987, "dielectric_dependent_pbe0": 7.28, "dielectric_dependent_pbe0_with_vibrations": 6.858}, "cations": {"Ga": {"anions_around": 4.182, "median_bond_angstrom": 1.872}, "Si": {"anions_around": 4.0, "median_bond_angstrom": 1.62}}, "largest_force_left_ev_angstrom": 0.025, "structure_from_learned_potential": {"lattice_angstrom": [[12.041, 0.0, 0.0], [0.0, 12.041, 0.0], [0.0, 0.0, 12.041]], "sites_fractional": [["Ga", 0.4176, 0.8418, 0.4449], ["Si", 0.7341, 0.1379, 0.4225], ["O", 0.8478, 0.6288, 0.7087], ["Ga", 0.6804, 0.3348, 0.8435], ["O", 0.8287, 0.1612, 0.3272], ["O", 0.7615, 0.4599, 0.904], ["O", 0.7249, 0.4002, 0.7081], ["Si", 0.0009, 0.3667, 0.1398], ["Si", 0.0587, 0.7775, 0.9532], ["O", 0.1367, 0.9828, 0.6651], ["Si", 0.5446, 0.9918, 0.0229], ["O", 0.5382, 0.9208, 0.4839], ["Ga", 0.145, 0.5704, 0.0823], ["O", 0.4362, 0.1138, 0.7913], ["O", 0.386, 0.7426, 0.5504], ["O", 0.9817, 0.9038, 0.4624], ["Ga", 0.1154, 0.1826, 0.4593], ["O", 0.4425, 0.5579, 0.8816], ["O", 0.6858, 0.8197, 0.3562], ["Si", 0.1021, 0.128, 0.2006], ["O", 0.6293, 0.2484, 0.099], ["O", 0.6715, 0.7095, 0.9504], ["O", 0.9361, 0.8278, 0.6793], ["O", 0.2442, 0.487, 0.8084], ["O", 0.5633, 0.3658, 0.2729], ["Si", 0.805, 0.4653, 0.0364], ["O", 0.5344, 0.3043, 0.8531], ["O", 0.0942, 0.6405, 0.9466], ["Ga", 0.432, 0.5485, 0.0299], ["O", 0.6582, 0.0545, 0.0054], ["O", 0.435, 0.8154, 0.295], ["Ga", 0.7959, 0.8974, 0.6934], ["Ga", 0.2602, 0.9978, 0.577], ["O", 0.4377, 0.0711, 0.0077], ["O", 0.2678, 0.0012, 0.9049], ["Ga", 0.8132, 0.7168, 0.0141], ["O", 0.2684, 0.392, 0.501], ["O", 0.0923, 0.6237, 0.2096], ["Si", 0.4232, 0.9235, 0.2145], ["Si", 0.1422, 0.4295, 0.4912], ["O", 0.0688, 0.6549, 0.6904], ["O", 0.0992, 0.4301, 0.0755], ["O", 0.5136, 0.774, 0.7329], ["Ga", 0.834, 0.4942, 0.7675], ["O", 0.123, 0.8317, 0.0565], ["Ga", 0.8927, 0.1655, 0.6214], ["O", 0.4827, 0.4184, 0.0788], ["Si", 0.4909, 0.2335, 0.7473], ["O", 0.5856, 0.2305, 0.6552], ["O", 0.0844, 0.4399, 0.6132], ["O", 0.3285, 0.8992, 0.6922], ["O", 0.9902, 0.4583, 0.801], ["O", 0.7694, 0.1991, 0.5384], ["Si", 0.9768, 0.7792, 0.4169], ["O", 0.7232, 0.8997, 0.8189], ["Ga", 0.5936, 0.7686, 0.0741], ["O", 0.3339, 0.8647, 0.1271], ["O", 0.7989, 0.9612, 0.2302], ["O", 0.9232, 0.2963, 0.6832], ["Ga", 0.2061, 0.919, 0.7872], ["Ga", 0.3516, 0.7059, 0.1894], ["Ga", 0.6127, 0.806, 0.8376], ["Si", 0.5249, 0.2903, 0.3768], ["O", 0.06, 0.3276, 0.439], ["Si", 0.5903, 0.3714, 0.1408], ["Ga", 0.3249, 0.1089, 0.3744], ["O", 0.9379, 0.6898, 0.5122], ["O", 0.9272, 0.7932, 0.9604], ["O", 0.4176, 0.516, 0.6647], ["O", 0.9509, 0.4146, 0.2564], ["O", 0.5435, 0.9323, 0.1486], ["O", 0.1836, 0.0737, 0.1122], ["O", 0.7867, 0.4023, 0.4702], ["O", 0.2993, 0.2274, 0.9163], ["O", 0.5341, 0.8728, 0.9587], ["O", 0.2515, 0.1419, 0.5203], ["O", 0.3118, 0.9553, 0.4442], ["O", 0.8242, 0.1415, 0.1101], ["O", 0.2948, 0.6044, 0.079], ["O", 0.1714, 0.1415, 0.3196], ["Si", 0.6667, 0.8931, 0.4702], ["O", 0.8802, 0.0279, 0.6789], ["Si", 0.7817, 0.8322, 0.2636], ["Si", 0.8619, 0.0781, 0.2217], ["Si", 0.0344, 0.3614, 0.7119], ["O", 0.756, 0.2275, 0.9161], ["O", 0.7242, 0.838, 0.5757], ["Si", 0.1537, 0.6369, 0.3267], ["Si", 0.3928, 0.774, 0.6792], ["O", 0.4889, 0.6706, 0.1185], ["O", 0.6183, 0.1936, 0.3903], ["O", 0.8925, 0.3657, 0.0573], ["O", 0.1279, 0.2817, 0.7607], ["O", 0.8943, 0.7748, 0.3081], ["O", 0.1086, 0.827, 0.8409], ["O", 0.1245, 0.5347, 0.4129], ["O", 0.3768, 0.2982, 0.6982], ["O", 0.0056, 0.1143, 0.5317], ["Ga", 0.2207, 0.9433, 0.0547], ["Ga", 0.9038, 0.3749, 0.3886], ["O", 0.8648, 0.5823, 0.051], ["O", 0.4044, 0.2382, 0.3726], ["Si", 0.7192, 0.1727, 0.0313], ["O", 0.732, 0.0092, 0.4464], ["Ga", 0.3994, 0.3979, 0.5737], ["O", 0.0513, 0.2444, 0.1621], ["Ga", 0.1047, 0.5714, 0.8068], ["Ga", 0.9976, 0.96, 0.5991], ["Si", 0.9484, 0.6957, 0.6472], ["Ga", 0.2632, 0.323, 0.8057], ["O", 0.696, 0.453, 0.1148], ["O", 0.9932, 0.0525, 0.2266], ["O", 0.7358, 0.7737, 0.1463], ["O", 0.1024, 0.7474, 0.3829], ["O", 0.3896, 0.0417, 0.2551], ["Ga", 0.6837, 0.3331, 0.5726], ["O", 0.5328, 0.3691, 0.4929], ["O", 0.2864, 0.6506, 0.3123], ["Si", 0.3624, 0.5618, 0.7763], ["Si", 0.3592, 0.1094, 0.9041], ["O", 0.3151, 0.6877, 0.7529]]}, "structure_after_r2scan": {"lattice_angstrom": [[11.828, 0.018, -0.015], [0.018, 12.194, 0.187], [-0.015, 0.187, 12.025]], "sites_fractional": [["Ga", 0.417, 0.8433, 0.4478], ["Si", 0.7314, 0.136, 0.4237], ["O", 0.8468, 0.6361, 0.7102], ["Ga", 0.678, 0.3382, 0.8383], ["O", 0.8215, 0.1607, 0.323], ["O", 0.758, 0.4618, 0.9001], ["O", 0.7225, 0.4068, 0.7023], ["Si", 0.0039, 0.3625, 0.1343], ["Si", 0.0592, 0.7736, 0.9516], ["O", 0.1389, 0.9896, 0.6671], ["Si", 0.5438, 0.9902, 0.0223], ["O", 0.5378, 0.9226, 0.4875], ["Ga", 0.1435, 0.5698, 0.0838], ["O", 0.4359, 0.1148, 0.7959], ["O", 0.384, 0.7435, 0.5538], ["O", 0.9954, 0.9076, 0.4617], ["Ga", 0.1195, 0.1852, 0.4581], ["O", 0.4472, 0.5575, 0.8842], ["O", 0.6863, 0.8231, 0.3616], ["Si", 0.1011, 0.1245, 0.2006], ["O", 0.6258, 0.2486, 0.0938], ["O", 0.6697, 0.7103, 0.957], ["O", 0.9411, 0.8305, 0.6792], ["O", 0.2458, 0.4848, 0.8115], ["O", 0.5704, 0.3595, 0.2728], ["Si", 0.8058, 0.464, 0.0313], ["O", 0.5298, 0.3065, 0.8535], ["O", 0.092, 0.6379, 0.9453], ["Ga", 0.433, 0.5522, 0.033], ["O", 0.6562, 0.0568, 0.0034], ["O", 0.4349, 0.8131, 0.2999], ["Ga", 0.7985, 0.8982, 0.6971], ["Ga", 0.2648, 0.0002, 0.5789], ["O", 0.4332, 0.0675, 0.0128], ["O", 0.2638, 0.0022, 0.9064], ["Ga", 0.8137, 0.7145, 0.0202], ["O", 0.271, 0.3988, 0.4983], ["O", 0.0858, 0.6252, 0.207], ["Si", 0.4244, 0.9202, 0.2169], ["Si", 0.1413, 0.4312, 0.4894], ["O", 0.0716, 0.6541, 0.6896], ["O", 0.1065, 0.429, 0.0772], ["O", 0.5157, 0.7698, 0.7359], ["Ga", 0.8299, 0.4999, 0.7634], ["O", 0.1244, 0.8245, 0.0553], ["Ga", 0.8936, 0.1662, 0.6214], ["O", 0.4787, 0.4204, 0.0835], ["Si", 0.4901, 0.234, 0.75], ["O", 0.5895, 0.2325, 0.661], ["O", 0.0818, 0.44, 0.6105], ["O", 0.3308, 0.8971, 0.6952], ["O", 0.9872, 0.4584, 0.7976], ["O", 0.7689, 0.2005, 0.5351], ["Si", 0.9833, 0.7863, 0.4167], ["O", 0.7251, 0.8994, 0.8227], ["Ga", 0.5933, 0.772, 0.0782], ["O", 0.3338, 0.8636, 0.1297], ["O", 0.7903, 0.9647, 0.2283], ["O", 0.9203, 0.2951, 0.6817], ["Ga", 0.2068, 0.921, 0.7889], ["Ga", 0.3507, 0.7059, 0.1892], ["Ga", 0.6132, 0.8062, 0.8408], ["Si", 0.5217, 0.2865, 0.3757], ["O", 0.0625, 0.3287, 0.4377], ["Si", 0.5901, 0.3687, 0.1393], ["Ga", 0.3266, 0.1063, 0.3704], ["O", 0.9401, 0.698, 0.5126], ["O", 0.9257, 0.7913, 0.9591], ["O", 0.4217, 0.5129, 0.6679], ["O", 0.9502, 0.4068, 0.2493], ["O", 0.5462, 0.9258, 0.1482], ["O", 0.1823, 0.0659, 0.1155], ["O", 0.7886, 0.4031, 0.4664], ["O", 0.2962, 0.2254, 0.9198], ["O", 0.5321, 0.8755, 0.9575], ["O", 0.2573, 0.1427, 0.5192], ["O", 0.3096, 0.9561, 0.4454], ["O", 0.8237, 0.1432, 0.1062], ["O", 0.2939, 0.6086, 0.0778], ["O", 0.1715, 0.1406, 0.3186], ["Si", 0.6685, 0.8939, 0.4749], ["O", 0.881, 0.0284, 0.6785], ["Si", 0.7805, 0.8365, 0.2656], ["Si", 0.8567, 0.0793, 0.2206], ["Si", 0.031, 0.3623, 0.7112], ["O", 0.7545, 0.229, 0.9102], ["O", 0.726, 0.8371, 0.5816], ["Si", 0.1501, 0.6363, 0.3236], ["Si", 0.3926, 0.7721, 0.6823], ["O", 0.4902, 0.6707, 0.122], ["O", 0.6089, 0.1841, 0.3946], ["O", 0.8966, 0.3655, 0.0482], ["O", 0.1267, 0.2839, 0.7619], ["O", 0.8985, 0.7852, 0.3089], ["O", 0.1113, 0.8241, 0.8393], ["O", 0.1153, 0.5355, 0.4104], ["O", 0.3741, 0.2969, 0.6974], ["O", 0.0049, 0.1177, 0.528], ["Ga", 0.2169, 0.9396, 0.0554], ["Ga", 0.9063, 0.375, 0.3852], ["O", 0.8661, 0.5789, 0.0486], ["O", 0.3981, 0.2393, 0.3633], ["Si", 0.7166, 0.1743, 0.0266], ["O", 0.7366, 0.0088, 0.4523], ["Ga", 0.4014, 0.3999, 0.5757], ["O", 0.053, 0.24, 0.1554], ["Ga", 0.1047, 0.5691, 0.8079], ["Ga", 0.9997, 0.9638, 0.5974], ["Si", 0.9503, 0.7008, 0.6475], ["Ga", 0.263, 0.324, 0.8087], ["O", 0.6976, 0.4486, 0.112], ["O", 0.9897, 0.052, 0.2298], ["O", 0.7379, 0.7738, 0.1514], ["O", 0.1073, 0.7484, 0.3781], ["O", 0.3958, 0.0377, 0.2562], ["Ga", 0.6852, 0.3338, 0.5702], ["O", 0.5318, 0.3636, 0.4905], ["O", 0.2855, 0.6433, 0.3095], ["Si", 0.3658, 0.5592, 0.7783], ["Si", 0.3557, 0.109, 0.9076], ["O", 0.315, 0.6831, 0.7541]]}, "run_times": ["r²SCAN and HSE06 on the channel's crystal in our DFT code (8 atoms): 44 s on 16 vCPUs (Intel Xeon).", "melt, quench and vibrations of the glass with PET-MAD, 6 runs (121 atoms): 2,472 to 2,570 s each on 4 vCPUs (AMD EPYC).", "r²SCAN relaxation of the glass in our DFT code, 6 runs (121 atoms): 271 to 536 s each on 16 vCPUs (AMD EPYC, Intel Xeon).", "levels of the glass in our DFT code, once with HSE06 and twice with dielectric-dependent PBE0, 6 runs (121 atoms): 306 to 722 s each on 16 vCPUs (AMD EPYC).", "melt and quench of the insulator on the channel with PET-MAD, 10 runs (247 atoms): 637 to 1,507 s each on 16 vCPUs (AMD EPYC).", "r²SCAN relaxation of the stack in our DFT code, 10 runs (247 atoms): 247 to 859 s each on 16 vCPUs (AMD EPYC, Intel Xeon)."]}